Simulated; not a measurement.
{"formula": "Bi2Te2S", "space_group": "R-3m", "property": "lattice thermal conductivity", "of": {"temperature_K": 300}, "method": {"name": "the phonons' Boltzmann equation with three-phonon, four-phonon and isotope scattering, and wave-like tunnelling between branches, on forces from r²SCAN+rVV10", "program": "The DFT code, phono3py 4.13 and FourPhonon 1.3, with our own scripts for the force constants", "known_error": "In our test of r²SCAN+rVV10 near 300 K on 14 crystals of layers or chains, and none of molecules, it was typically a factor of 1.4 from the measured value, and mostly too high."}, "notes": ["The conductivity is a mean over directions, for the perfect lattice as it is at 0 K, whether or not that survives to this temperature.", "The force constants were fitted to the forces in 114 randomly displaced supercells, with Born charges found by perturbation theory with r²SCAN.", "Across weak bonds the value is the least sure: in three layered crystals, other random supercells moved it by 11 to 24%, and the ratio of the best direction to the worst by up to 37%.", "The strongest bonds set the cubic forces' share, which says little of a loosely held atom.", "The carriers' medians are weighted by the heat that each mode carries, and that of the free path needn't be the product of the other two. These medians follow whichever modes still carry the heat, so more scattering can raise them.", "The carriers' speed along a direction is only its part that way, and the figures that name no direction are of the mean.", "Branches are counted from the lowest at each wavevector.", "The phonons' mesh has 2,601 wavevectors, and a listed mode's share of the heat is that of all its equivalent wavevectors together. The modes nearest Γ also stand for the longer waves that the mesh misses, so their shares, and those of the lowest frequencies, depend on the mesh.", "Tunnelling between branches is in the conductivity, and is left out of the shares of the heat and of the medians. Tunnelling isn't calculated again for any figure in grains, with one isotope or without four-phonon scattering.", "The grains' walls are taken to scatter every phonon.", "Wavevectors q are in the reciprocal axes of the conventional cell.", "The vibrations are calculated without spin–orbit coupling, which can shift them with such heavy atoms.", "The remaining notes are on the crystal's structure and ground state.", "The ground state's two gaps alone don't show whether spin–orbit coupling has inverted the bands.", "Without spin–orbit coupling, the gap in r²SCAN+rVV10 of a compound of Pb, Bi or Po can be far wider than the real one, as it is in PbTe and Bi₂Te₃.", "With spin–orbit coupling a gap in r²SCAN+rVV10 is usually too narrow, unless the bands are inverted, so it needn't be nearer the real one than the gap without."], "caution": "The crystal's structure or ground state is in some doubt; see the notes after the results.", "structure": {"cell": {"a": 4.256, "c": 30.54}, "sites": [["Bi", "6c", 0, 0, 0.3901], ["Te", "6c", 0, 0, 0.2185], ["S", "3a", 0, 0, 0]], "relaxed_in": "r²SCAN+rVV10", "starting_structure": "a measured one from the Crystallography Open Database"}, "values": {"conductivity_W_per_m_K": 2.1, "conductivity_by_axis_W_per_m_K": {"a": 2.7, "b": 2.7, "c": 0.77}, "isotopically_pure_conductivity_W_per_m_K": 2.1, "conductivity_in_100_nm_grains_W_per_m_K": 1.4, "lattice_thermal_diffusivity_mm2_per_s": 1.6, "isochoric_heat_capacity_MJ_per_m3_K": 1.27, "heat_carriers": {"median_free_path_nm": 32, "median_speed_km_per_s": 1.3, "median_lifetime_ps": 24, "percent_of_heat_capacity_that_carries_half_the_heat": 1.3}, "heat_carriers_along_the_best_direction": {"median_speed_km_per_s": 1.1, "median_lifetime_ps": 21, "percent_of_heat_capacity_that_carries_half_the_heat": 1.1}, "heat_carriers_along_the_worst_direction": {"median_speed_km_per_s": 0.96, "median_lifetime_ps": 97, "percent_of_heat_capacity_that_carries_half_the_heat": 0.08}, "frequency_below_which_heat_is_carried_cm-1": {"50%": 28, "90%": 106}, "percent_of_heat_by_frequency_cm-1": {"0 to 20": 38, "20 to 40": 29, "40 to 60": 15, "60 to 80": 3, "80 to 100": 3, "100 to 120": 5, "120 to 140": 3, "over 140": 4}, "percent_of_heat_by_branch": {"1": 24, "2": 21, "3": 28, "4": 5, "5": 5, "6": 2, "7 to 15": 15}, "modes_that_carry_the_most_heat": [{"branch": 3, "at": "q = (1/17, 0, 0)", "equivalent_wavevectors": 6, "frequency_cm-1": 17, "speed_km_per_s": 3.1, "lifetime_ps": 64, "percent_of_heat": 3.9}, {"branch": 3, "at": "q = (1/17, 0, 1/3)", "equivalent_wavevectors": 6, "frequency_cm-1": 17, "speed_km_per_s": 2.9, "lifetime_ps": 89, "percent_of_heat": 3.7}, {"branch": 1, "at": "q = (0, 1/17, 1/3)", "equivalent_wavevectors": 6, "frequency_cm-1": 9, "speed_km_per_s": 1.3, "lifetime_ps": 250, "percent_of_heat": 2.2}, {"branch": 1, "at": "q = (1/17, 0, 0)", "equivalent_wavevectors": 6, "frequency_cm-1": 8, "speed_km_per_s": 1.5, "lifetime_ps": 150, "percent_of_heat": 2.2}, {"branch": 3, "at": "q = (0, 0, 1/3)", "equivalent_wavevectors": 2, "frequency_cm-1": 7, "speed_km_per_s": 2.0, "lifetime_ps": 350, "percent_of_heat": 2.0}, {"branch": 3, "at": "q = (0, 1/17, 1/3)", "equivalent_wavevectors": 6, "frequency_cm-1": 19, "speed_km_per_s": 3.0, "lifetime_ps": 44, "percent_of_heat": 1.9}, {"branch": 2, "at": "q = (0, 1/17, 1/3)", "equivalent_wavevectors": 6, "frequency_cm-1": 10, "speed_km_per_s": 1.6, "lifetime_ps": 140, "percent_of_heat": 1.9}, {"branch": 2, "at": "q = (1/17, 0, 0)", "equivalent_wavevectors": 6, "frequency_cm-1": 10, "speed_km_per_s": 1.9, "lifetime_ps": 85, "percent_of_heat": 1.9}], "heat_capacity_weighted_anharmonic_linewidth_percent_of_frequency": 2.8, "cubic_forces_at_classical_thermal_displacements_percent_of_harmonic": 19, "four_phonon_percent_of_heat_carrying_phonons_scattering": 11, "tunnelling_percent_of_conductivity": 5}, "ground_state": {"method": "r²SCAN+rVV10", "program": "dft", "energy_above_hull_meV_per_atom": 0, "magnetic_order": "none"}, "notes_on_the_results": {"notes": ["The conductivity would be 13% higher without four-phonon scattering, and 2% lower in the relaxation-time approximation.", "Our own correction for the longest sound waves, which phono3py's mesh samples poorly, gives 9% of the conductivity.", "A separate calculation of its harmonic spectrum, by frozen waves, found no imaginary mode at its own wavevectors.", "The remaining notes are on the crystal's structure and ground state.", "Learned potentials relaxed some other structures of this formula and put them higher, and DFT didn't calculate them, so one may still be lower."]}, "run_times": {"this_property": ["Drawing of randomly displaced supercells: 1 s on 4 vCPUs (AMD EPYC).", "r²SCAN+rVV10 single point, 72 runs: from 13 s (25 atoms, 12 k-points) to 50 s (30 atoms, 12 k-points) on 16 vCPUs (AMD EPYC), summing to 31 min.", "r²SCAN+rVV10 single point, 46 runs: from 31 s (20 atoms, 2×2×2 k-mesh) to 2.4 min (25 atoms, 8 k-points) on 4 vCPUs, summing to 45 min.", "r²SCAN DFPT permittivity and Born charges with their ground state (5 atoms, 338 k-points, 3,136-point k-mesh for the field's response in a reduced basis): 10 min on 16 vCPUs (AMD EPYC).", "phono3py and FourPhonon, phonon Boltzmann transport with three-phonon scattering and randomly sampled four-phonon processes, after a fit of force constants to given forces (5 atoms, 2,601 three-phonon q-points): 4.4 min on 16 vCPUs (AMD EPYC).", "Together these used 15 vCPU-hours."]}}